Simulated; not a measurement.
{"formula": "BaS", "space_group": "Fm-3m", "property": "the elastic constants, and the bulk, shear and Young's moduli", "method": {"name": "small strains, starting from the crystal as relaxed in revPBE", "program": "our DFT code", "run_in": "revPBE", "as_run": ["Our DFT code strained the relaxed crystal, in revPBE."], "in_general": "The cell is strained slightly along each independent direction, its atoms are relaxed, and the elastic constants are read from the stresses, in the ground state's own method and magnetic order. The moduli are Hill's means for a dense polycrystal at 0 K. They say how a perfect crystal gives at first, and nothing of when it yields or breaks. Our DFT code, VASP or ABINIT gives the forces and stresses, and our own scripts fit the constants to them. Outside our DFT code they also relax the atoms, and they correct VASP's stress for its cutoff."}, "notes": ["Our DFT code strained the relaxed crystal, in revPBE."], "values": {"bulk_modulus_in_GPa": 38, "shear_modulus_in_GPa": 23, "Young's_modulus_in_GPa": 58}, "structure": {"cell": {"a": 6.49}, "sites": [["Ba", "4a", 0, 0, 0], ["S", "4b", 0.5, 0.5, 0.5]], "relaxed_in": "revPBE", "starting_structure": "a measured one from the Crystallography Open Database"}, "notes_on_the_results": {"notes": ["Elastic constants in GPa (atoms relaxed under strains of about 1%): C₁₁ = 79.6, C₁₂ = 17.4, C₄₄ = 18.9.", "A polycrystal, by Hill's mean: bulk modulus 38.1 GPa, shear modulus 23.1 GPa, Young's modulus 57.6 GPa, Poisson's ratio 0.25."]}, "run_times": {"this_calculation": ["Our DFT code, revPBE relaxation in a fixed cell for the elastic constants, 2 runs (2 atoms, 7×7×7 k-mesh, 1 step): 2 to 5 s each on 4 vCPUs (Intel Xeon)."]}}